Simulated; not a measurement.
{"formula": "MgHgCd2S4", "space_group": "I-42m", "property": "dielectric response", "method": {"name": "r²SCAN perturbation theory for the field, and r²SCAN+rVV10 finite displacements for the vibrations, at 0 K", "program": "dft", "known_error": "In our tests against measurements, in r²SCAN, electronic permittivities of main-group and closed-shell compounds were typically 4% too high (65 crystals), and static ones under 20 were 4% off (85, mostly measured at room temperature)."}, "notes": ["The indices and the reflectance, at normal incidence, hold well below the gap and above the vibrations, and the polarisability is by Clausius and Mossotti's relation. A single permittivity is a mean over directions, and the single index and the reflectance follow from the mean electronic permittivity. The principal indices are listed lowest first, and the birefringence is their spread.", "Tensors have x along a and y in the plane of a and b, and a Born tensor is that of the atom at its site's listed position, with a row for each direction of the field.", "The listed frequencies are harmonic, at Γ and transverse, with each degenerate set given once. Stability away from Γ wasn't calculated.", "The static permittivity is for a cell that keeps its shape, so it leaves out any part from a piezoelectric strain.", "The values leave out spin–orbit coupling.", "The remaining notes are on the crystal's structure and ground state.", "The gap in r²SCAN+rVV10 is typically 20 to 30% too narrow, by our tests."], "structure": {"cell": {"a": 5.8, "c": 11.644}, "sites": [["Mg", "2a", 0, 0, 0], ["Hg", "2b", 0, 0, 0.5], ["Cd", "4d", 0, 0.5, 0.25], ["S", "8i", 0.2409, 0.2409, 0.1227]], "relaxed_in": "r²SCAN+rVV10", "starting_structure": "a calculated one from the Alexandria database"}, "values": {"static_permittivity": 10.0, "electronic_permittivity": 5.5, "ionic_permittivity": 4.53, "refractive_index": 2.34, "principal_refractive_indices": [2.341, 2.341, 2.353], "birefringence": 0.012, "reflectance_below_the_gap": 0.162, "electronic_polarisability_Å3_per_formula_unit": 28.0, "static_permittivity_tensor": [[9.69, 0, 0], [0, 9.69, 0], [0, 0, 10.7]], "electronic_permittivity_tensor": [[5.48, 0, 0], [0, 5.48, 0], [0, 0, 5.54]], "born_charges_e": [{"site": "Mg", "mean": 1.92, "tensor": [[2.02, 0, 0], [0, 2.02, 0], [0, 0, 1.73]]}, {"site": "Hg", "mean": 2.49, "tensor": [[2.44, 0, 0], [0, 2.44, 0], [0, 0, 2.6]]}, {"site": "Cd", "mean": 2.17, "tensor": [[2.15, -0.32, 0], [0.32, 2.15, 0], [0, 0, 2.22]]}, {"site": "S", "mean": -2.19, "tensor": [[-2.19, -0.04, 0.06], [-0.04, -2.19, 0.06], [0.08, 0.08, -2.2]]}], "infrared_active_frequencies_cm-1": [40, 53, 87, 162, 189, 238, 247, 268, 340, 353], "permittivity_that_each_adds": [0.2, 0.58, 0.19, 0.68, 0.31, 0.66, 1.25, 0.09, 0.39, 0.17], "other_optical_frequencies_cm-1": [61, 271, 278, 291, 296], "highest_polar_longitudinal_frequency_cm-1": 375}, "ground_state": {"method": "r²SCAN+rVV10", "program": "dft", "energy_above_hull_meV_per_atom": 29, "magnetic_order": "none"}, "notes_on_the_results": {"notes": ["Of the 4.53 that the ions add to the mean permittivity, 1.25 comes from the vibration at 247 cm⁻¹ (kinetic energy 77% S and 13% Cd), 0.68 from that at 162 cm⁻¹ (39% S, 26% Cd, 22% Mg and 13% Hg) and 0.66 from that at 238 cm⁻¹ (84% S). The lowest vibration that adds 0.1 or more is at 40 cm⁻¹ (50% Hg and 40% Cd), and adds 0.20. The polar vibrations' mean frequency, weighted by what each adds and taken over inverse squares, is 102 cm⁻¹.", "The lowest optical vibration's kinetic energy is 50% Hg and 40% Cd, and the highest one's 54% Mg and 46% S."]}, "run_times": {"this_property": ["r²SCAN+rVV10 finite-difference Γ-point phonons with their ground state (8 atoms, 75 k-points): 82 s on 16 vCPUs (AMD EPYC).", "r²SCAN DFPT permittivity and Born charges with their ground state (8 atoms, 75 k-points, 192-point k-mesh for the field's response in a reduced basis): 3.5 min on 4 vCPUs (AMD EPYC).", "Together these used 36 vCPU-minutes."]}}